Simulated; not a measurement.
{"formula": "BaZn2As2", "space_group": "I4/mmm", "property": "surface energy and work function", "of": {"face": "(1 0 3)", "termination": "Zn, with As at 0.50 Å beneath it as cut"}, "method": {"name": "r²SCAN on a slab", "program": "dft", "known_error": "In our r²SCAN tests, work functions were 0.2 eV too low on average and up to 0.7 (37 faces of 16 crystals), and five elements' mean surface energies within 21% of measurement; compounds' are untested."}, "notes": ["The surface stress is rough: in our test on one face of a metal, it went from 0.8 to 1.9 N/m with the mesh and the thickness.", "The cut breaks 10.6 Ba–As (3.47 Å), 5.3 Zn–As (2.56 Å) and 5.3 Zn–Zn (2.91 Å) bonds per nm², for the two new faces together.", "The slab is bare and stoichiometric. A learned potential (PET-OMat) chose its cut and starting positions, from which r²SCAN relaxed it. A reconstruction may have been missed, and no other thickness was tried.", "The remaining notes are on the crystal's structure and ground state.", "A real form can lie above another if it is made at high pressure or temperature. DFT can also misrank two forms, as r²SCAN puts rutile above anatase, and hcp Co above bcc."], "caution": "Some of these results are doubtful; see the notes after them.", "values": {"surface_energy_J_per_m2": 0.46, "work_function_eV": null, "tensile_surface_stress_averaged_over_directions_N_per_m": 0.8, "outer_atoms_move_out_from_slab_middle_A": {"Zn": -0.28}}, "structure": {"cell": {"a": 4.113, "c": 13.636}, "sites": [["Ba", "2a", 0, 0, 0], ["Zn", "4d", 0, 0.5, 0.25], ["As", "4e", 0, 0, 0.3617]], "relaxed_in": "r²SCAN", "starting_structure": "a calculated one from the Materials Project", "slab": {"atoms": 25, "thickness_A": 15.2, "surface_cell": {"a": 4.11, "b": 9.42, "gamma": 102.6}}}, "ground_state": {"method": "r²SCAN", "program": "dft", "energy_above_hull_meV_per_atom": 28, "magnetic_order": "none"}, "notes_on_the_results": {"notes": ["The crystal has next to no gap, but the slab has one of 0.44 eV, and its Fermi level is taken at the middle of that. So its levels are unreliable, and aren't given as values.", "The remaining notes are on the crystal's structure and ground state.", "The crystal lies 28 meV per atom above another structure of this formula, a measured one (COD 7221354) in space group Pnma.", "The ground state's bands, in r²SCAN, touch or overlap only slightly, and that functional can close a real gap."]}, "run_times": {"this_property": ["The learned potential PET-OMat, first guess at the structure, which DFT may not use (5 atoms): 7 s on 4 vCPUs (Intel Xeon).", "The learned potential PET-OMat, screening and relaxations of candidate slabs, 3 runs (at most 112 atoms): from 31 s (1 face) to 2.0 min (12 faces) on 16 vCPUs (Intel Xeon), summing to 3.0 min.", "r²SCAN relaxation in a fixed cell, 4 runs (cell with vacuum): from 20 s (20 atoms, 49 k-points, 4 steps) to 49 s (40 atoms, 25 k-points, 5 steps) on 16 vCPUs, summing to 2.4 min.", "r²SCAN single point, 5 runs: from 15 s (20 atoms, 100 k-points, cell with vacuum) to 3.0 min (40 atoms, 56 k-points, cell with vacuum) on 16 vCPUs, summing to 6.6 min.", "r²SCAN single point, 3 runs: from 32 s (5 atoms, 1,904 k-points) to 74 s (5 atoms, 1,848 k-points) on 4 vCPUs, summing to 2.6 min.", "r²SCAN single point with band energies, 4 runs (cell with vacuum): from 46 s (20 atoms, 100 k-points, bands at 17 k-points) to 2.0 min (25 atoms, 84 k-points, bands at 24 k-points) on 16 vCPUs, summing to 6.1 min.", "Together these used 5.0 vCPU-hours.", "These runs were for 4 cuts of its faces together."]}}